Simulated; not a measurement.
{"formula": "Y3InC", "space_group": "Pm-3m", "property": "Seebeck coefficient against doping and temperature", "of": {"carriers": "electrons"}, "method": {"name": "Boltzmann equation at a constant relaxation time, on HSE06's bands with spin–orbit coupling, as our own script fitted them to its levels and r²SCAN's", "program": "The DFT code and BoltzTraP2 26.3.1", "known_error": "In our tests on five undoped semimetals at 300 K, it had the wrong sign in two, and missed the measured coefficients by 8 to 79 μV/K, while it gave another, Fe₂VAl, a false gap of about 1 eV. In later tests with the DFT code on ScAs and WSi₂, whose bands overlap by over 1 eV, it had the right signs, and missed their small coefficients by up to 7 μV/K. Our only test on a doped crystal whose bands overlap by over 0.1 eV in r²SCAN was Cu₃SbSe₄, which is really a semiconductor, and there it missed measured coefficients by up to 370 μV/K."}, "notes": ["BoltzTraP2 interpolated the bands from 176 k-points that symmetry leaves distinct, and misses further points near the edges by about 1 meV.", "Each mass is that of one parabolic band with as many electrons and the same conductivity or Seebeck coefficient. Those are of the electrons alone, and count the undoped crystal's own among them.", "While one sign of carrier conducts, the coefficient depends on how the relaxation time changes with energy, and not on its length. The second set of values has scattering in proportion to the density of states, which in doped crystals missed measurements by more, nearly always falling short, and sometimes had the wrong sign. Among undoped semimetals it had the measured sign in CoSi, NbP, NbAs, TaAs and ScAs, but on r²SCAN's bands not in Fe₂VAl.", "Doping only moves the Fermi level in the static crystal's bands, which is crude at 10²¹ per cm³. Phonon drag and polarons are left out, and whether the crystal can be so doped or so heated isn't calculated."], "caution": "Some of these results are doubtful; see the notes after them.", "values": {"net_doping_per_cm3": [1e+18, 1e+19, 1e+20, 1e+21], "seebeck_coefficient_microvolt_per_K": {"300 K": [-37, -39, -46, -30], "600 K": [-32, -34, -52, -56], "900 K": [-21, -23, -44, -78]}, "seebeck_coefficient_with_scattering_by_density_of_states_microvolt_per_K": {"300 K": [21, 20, 7, -9], "600 K": [19, 19, 14, -15], "900 K": [9, 9, 9, -17]}, "conductivity_over_relaxation_time_1e18_per_ohm_m_s": {"300 K": [13, 13, 16, 40], "600 K": [15, 15, 17, 40], "900 K": [18, 19, 20, 40]}, "undoped_seebeck_coefficient_microvolt_per_K": {"300 K": -37, "600 K": -32, "900 K": -21}, "undoped_seebeck_coefficient_with_scattering_by_density_of_states_microvolt_per_K": {"300 K": 21, "600 K": 19, "900 K": 9}, "undoped_conductivity_over_relaxation_time_1e18_per_ohm_m_s": {"300 K": 13, "600 K": 15, "900 K": 18}, "undoped_carriers_of_each_sign_per_cm3": {"300 K": 6.7e+19, "600 K": 1e+20, "900 K": 1.6e+20}, "fermi_level_above_the_conduction_band_bottom_eV": {"300 K": [0.1, 0.11, 0.14, 0.35], "600 K": [0.09, 0.09, 0.12, 0.34], "900 K": [0.08, 0.08, 0.11, 0.32]}, "conductivity_mass_in_electron_masses": {"300 K": [0.26, 0.27, 0.31, 0.7], "600 K": [0.36, 0.36, 0.4, 0.71], "900 K": [0.47, 0.47, 0.49, 0.72]}, "seebeck_mass_in_electron_masses": {"300 K": [0.71, 0.73, 0.79, 1.0], "600 K": [0.75, 0.75, 0.77, 0.99], "900 K": [0.82, 0.82, 0.83, 1.0]}, "highest_power_factor_over_relaxation_time_1e10_W_per_m_K2_s": {"300 K": 3.5, "600 K": 12, "900 K": 24}, "doping_at_that_power_factor_per_cm3": {"300 K": 1e+21, "600 K": 1e+21, "900 K": 1e+21}, "seebeck_coefficient_at_that_power_factor_microvolt_per_K": {"300 K": -30, "600 K": -56, "900 K": -78}, "overlap_of_these_bands_eV": 0.25}, "structure": {"cell": {"a": 4.919}, "sites": [["Y", "3c", 0, 0.5, 0.5], ["In", "1a", 0, 0, 0], ["C", "1b", 0.5, 0.5, 0.5]], "relaxed_in": "r²SCAN", "starting_structure": "a calculated one from the Materials Project"}, "ground_state": {"method": "r²SCAN", "program": "dft", "energy_above_hull_meV_per_atom": 0, "magnetic_order": "none"}, "notes_on_the_results": {"notes": ["The bands are r²SCAN's, corrected by a fit to HSE06's own levels at 56 k-points. Near the edges the fit misses a point that is left out of it by about 6 meV, on average.", "The bands have an overlap of 0.25 eV, against an overlap of 0.17 eV in r²SCAN with spin–orbit coupling. A narrow gap or an overlap can change much with the method, and these results with it.", "Within 0.3 eV of their bottom, the conduction bands have minima at a point near k = (0.18, 0, 0) (6 valleys). Here k is in the reciprocal axes of the conventional cell. Valleys with a barrier of under 15 meV between them count as one.", "If the real crystal has a gap, even HSE06 may leave it too narrow or closed, since the structure was relaxed without one, which can move the bonds that set it.", "The undoped crystal's own electrons and holes change the coefficient by 10 μV/K or more up to 10²⁰ per cm³ at 300 K, up to 10²⁰ at 600 K and up to 10²⁰ at 900 K, and the second set's often at heavier doping and lower temperature too. Those values hang on the overlap, and on giving electrons and holes the same relaxation time.", "The undoped values hang on the overlap, and the coefficient above all on the assumption that electrons and holes have the same relaxation time. At 300, 600 and 900 K the two sets disagree even in its sign, so the bands alone don't settle it.", "The highest power factor is sought among the dopings of 10¹⁷ to 10²¹ per cm³ that give the coefficient the carriers' own sign, and leave the Fermi level within 0.5 eV of the overlap. At 300, 600 and 900 K it is still rising at one of those limits. At 300, 600 and 900 K its coefficient is under 100 μV/K in size, so the carriers' own conduction of heat would leave a poor thermoelectric.", "The remaining notes are on the crystal's structure and ground state.", "The ground state's bands, in r²SCAN, touch or overlap only slightly, and that functional can close a real gap."]}, "run_times": {"this_property": ["r²SCAN+SOC single point with band energies, 5 runs (5 atoms, 500 k-points): from 9 s (bands at 9 k-points) to 15 s (bands at 28 k-points) on 4 vCPUs (AMD EPYC), summing to 63 s.", "r²SCAN+SOC single point with band energies, 3 runs (5 atoms, 500 k-points): from 8 s to 10 s (both of those: bands at 46 k-points) on 16 vCPUs (AMD EPYC), summing to 26 s.", "Gaussian-process model of a hybrid's correction to the bands, 3 runs: 1 to 2 s each on 4 vCPUs (AMD EPYC), summing to 5 s.", "HSE06+SOC single point with band energies, 2 runs (5 atoms, 54 k-points, light settings): 3.1 min (bands at 20 k-points) and 5.6 min (bands at 28 k-points) on 16 vCPUs (AMD EPYC).", "BoltzTraP2, band interpolation and Boltzmann transport (5 atoms, 8 bands, 176 irreducible k-points): 12 s on 4 vCPUs (AMD EPYC).", "BoltzTraP2, band interpolation and search for valleys (5 atoms, 8 bands, 176 irreducible k-points): 11 s on 4 vCPUs (AMD EPYC).", "Together these used 2.5 vCPU-hours."]}}